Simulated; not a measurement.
{"formula": "K3OI", "space_group": "Pm-3m", "property": "point defect", "of": {"defect": "N on O's site"}, "method": {"name": "DD-RSH-CAM supercell at one k-point, with the atoms held where r²SCAN+rVV10 left them after a search in PBEsol, and corrected for its size", "program": "VASP 6.6.1, with our DFT code for the band gap and the permittivities, and pydefect 0.10.1 for the correction", "known_error": "Four deep acceptors' levels were 0.4 to 1.2 eV deeper than measured."}, "notes": ["Charges from +1 to −1 were calculated, in a supercell of 50 atoms whose images lie 11.7 Å apart. There, at one mean-value k-point, away from Γ, VASP relaxed nine defect structures with PBEsol, and then, with r²SCAN+rVV10, the best at each charge that the defect held. A relaxation stops, often at its first step in the second functional, once it is predicted to gain under 4 meV more in the first or 8 meV in the second, and that gain is counted. One that runs out of steps may have up to 50 meV left. The size correction (after Kumagai and Oba) uses a static permittivity of 7.8.", "VASP then ran DD-RSH-CAM on three of the defect's structures and on the perfect cell, with the atoms held. Those are the states that were stable in r²SCAN or might become so, and the hybrid hasn't tested any other charge. The valence-band top is the perfect cell's highest level, moved by r²SCAN's step from its k-point to the true top, and the gap of 4.2 eV is DD-RSH-CAM's by our DFT code. These values leave out spin–orbit coupling, which hardly changes the ground state's gap. DD-RSH-CAM's share of exact exchange falls from 100% at short range to 34% at long range, which is the inverse of the crystal's electronic permittivity, and is half way between at 0.4 Å.", "Each charge's spin was chosen at a k-point that splits degenerate levels, and in PBEsol unless another came close there, so a higher one may be the true one. Only the nearest neighbours are listed, so longer bonds may be left out.", "In our tests on nine oxides of Zn, Cd or main-group metals, DD-RSH-CAM's gap was always wider than the measured one, by 0.7 eV on average. So this gap may be too wide, and levels may lie nearer one edge or both than is given.", "The remaining notes are on the crystal's structure and ground state.", "The gap in r²SCAN+rVV10 is typically 20 to 30% too narrow, by our tests."], "caution": "Some of these results are doubtful; see the notes after them.", "structure": {"cell": {"a": 5.25}, "sites": [["K", "3c", 0, 0.5, 0.5], ["O", "1b", 0.5, 0.5, 0.5], ["I", "1a", 0, 0, 0]], "relaxed_in": "r²SCAN+rVV10", "starting_structure": "a measured one from the Crystallography Open Database"}, "values": {"host_band_gap_eV": 4.24, "stable_charges": [1, 0], "transition_levels": [{"charges": "+1/0", "above_valence_band_eV": 2.41, "below_conduction_band_eV": 1.83}]}, "ground_state": {"method": "r²SCAN+rVV10", "program": "our DFT code", "energy_above_hull_meV_per_atom": 0, "magnetic_order": "none"}, "notes_on_the_results": {"notes": ["As the Fermi level rises through the gap, the defect's charge goes from +1 to 0. (+1/0) lies 2.41 eV above the valence-band top and 1.83 eV below the conduction-band bottom. No negative state was found to be stable in the gap (though the crossing (0/−1) lies only 0.30 eV inside the conduction band).", "Counting from the valence-band top, the study from r²SCAN+rVV10's energies, in HSE06's gap of 2.4 eV, has (+1/0) at 0.76 eV. That puts (+1/0) 1.61 eV below HSE06's conduction-band bottom.", "At a charge of 0, with one unpaired electron and 75% of the atoms' spin on one N, it has 6 K at 2.60 to 2.74 Å, where O had 6 K at 2.62 Å. At a charge of +1, with two unpaired electrons and 89% of the atoms' spin on one N, it has 6 K at 2.73 to 2.78 Å, where O had 6 K at 2.62 Å.", "At a charge of +1 at least one starting structure didn't settle, or rearranged the whole cell, and is left out.", "The remaining notes are on the crystal's structure and ground state.", "Learned potentials relaxed some other structures of this formula and put them higher, and DFT didn't calculate them, so one may still be lower."]}, "run_times": {"this_property": ["Our DFT code, r²SCAN DFPT permittivity and Born charges with their ground state (5 atoms, 5×5×5 k-mesh, further k-points of its own for the field's response): 18 s on 4 vCPUs (AMD EPYC).", "Our DFT code, RPA@r²SCAN dielectric matrix at one q-point with its ground state (5 atoms, 4 k-points, 1,299 empty bands, 150 eV screening cutoff): 8 s on 16 vCPUs (AMD EPYC).", "Our DFT code, DD-RSH-CAM single point (5 atoms, 54 k-points): 15 s on 16 vCPUs (AMD EPYC).", "Our DFT code, r²SCAN single point, 2 runs (5 atoms): 5 s (54 k-points) and 5 s (256 k-points) on 4 vCPUs (AMD EPYC).", "Our DFT code, r²SCAN single point with band energies, 2 runs (5 atoms, 54 k-points): 5 s (bands at 2 k-points) and 7 s (bands at 36 k-points) on 4 vCPUs (AMD EPYC).", "Our DFT code, HSE06 single point (5 atoms, 54 k-points): 9 s on 16 vCPUs (AMD EPYC).", "Our DFT code, r²SCAN single point with band energies (5 atoms, 128 k-points, bands at 4 k-points): 6 s on 4 vCPUs (AMD EPYC).", "Our DFT code, r²SCAN DFPT Γ-point phonons, permittivity and Born charges with their ground state (5 atoms, 5×5×5 k-mesh, further k-points of its own for the field's response): 32 s on 4 vCPUs (AMD EPYC).", "pydefect, finite-size charge corrections, 11 runs: 2 to 3 s each on 4 vCPUs (AMD EPYC), summing to 29 s.", "Its runs, timed or not, include those on the perfect crystal, and the semilocal search for the defect's structures."]}}